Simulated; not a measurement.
{"formula": "Tl2PbCeSe4", "space_group": "P2/m", "property": "refractive index and optical absorption", "method": {"name": "r²SCAN with spin–orbit coupling, by independent particles, with the shift that would give HSE06's gap without the coupling, and without excitons, local fields or phonons", "program": "dft"}, "notes": ["Optical spectrum by independent particles, in the DFT code with r²SCAN and spin–orbit coupling, on the structure that r²SCAN+rVV10 relaxed, without excitons, local fields or phonons. Each transition is smeared by 0.1 eV, which limits how well an onset is placed.", "The remaining notes are on the crystal's structure and ground state.", "r²SCAN leaves the 4f electron of trivalent Ce at the Fermi level, which can make an insulator a metal. A partly filled 4f shell has several states in r²SCAN, and a calculation can end in one that is up to 0.1 eV per atom above the lowest.", "The ground state's two gaps alone don't show whether spin–orbit coupling has inverted the bands.", "Without spin–orbit coupling, the gap in r²SCAN+rVV10 of a compound of Pb, Bi or Po can be far wider than the real one, as it is in PbTe and Bi₂Te₃."], "caution": "Some of these results are doubtful; see the notes after them.", "structure": {"cell": {"a": 7.462, "b": 4.296, "c": 7.894, "beta": 107.97}, "sites": [["Tl", "1a", 0, 0, 0], ["Tl", "1e", 0.5, 0.5, 0], ["Pb", "1f", 0, 0.5, 0.5], ["Ce", "1g", 0.5, 0, 0.5], ["Se", "2m", 0.2607, 0, 0.7163], ["Se", "2n", 0.2785, 0.5, 0.2886]], "relaxed_in": "r²SCAN+rVV10", "starting_structure": "a calculated one from the Alexandria database"}, "values": {"refractive_index_at_589_nm": null, "onset_of_direct_absorption_at_1_per_μm_eV": null}, "ground_state": {"method": "r²SCAN+rVV10", "program": "dft", "energy_above_hull_meV_per_atom": 14, "magnetic_order": "none"}, "notes_on_the_results": {"notes": ["Since the unshifted direct gap with the coupling is so narrow, none of the figures in these notes is given as a value.", "Every transition is moved up by 0.65 eV, which without the coupling would make the least direct gap 0.87 eV, as in HSE06. The coupling narrows r²SCAN's least direct gap by 0.08 eV, to 0.14 eV, which the shift makes 0.79 eV. It narrows r²SCAN's band gap by 0.10 eV, and the same change turns the 0.66 eV in HSE06 into 0.56 eV.", "Averaged over polarisations, absorption reaches 1 per μm (10⁴ cm⁻¹) at 0.86 eV, which is 0.30 eV above the band gap of 0.56 eV, and 10 per μm at 1.98 eV. At 589 nm (2.10 eV) it is 11 per μm.", "Some polarisation reaches 1 per μm at 0.83 eV, and at 1.08 eV all of them do, a spread of 0.25 eV. The first polarisation lies along b and the last at 34° from a, 90° apart.", "Up to 8 eV, the mean ε₂, smoothed by 0.1 eV, has a peak of 15 at 4.5 eV.", "With the ions held, the mean permittivity is 10.77 in the static limit, for a long-wave index of 3.28 and a birefringence of 0.056. At 589 nm the mean refractive index is 3.59 (3.53 at 44° from c, 3.58 along b and 3.66 at 26° from a), with a birefringence of 0.122. That photon's energy lies above the direct gap, so the index there is the real part of a complex one, and can change fast with the wavelength. The mean index rises by 0.1590 from 656 to 486 nm, for an Abbe number of 16.3, which doesn't count, since the crystal absorbs at or near those wavelengths.", "Sunlight (AM1.5G) offers 64.6 mA/cm² above the band gap of 0.56 eV, of which a film 500 nm thick on a mirror, with no reflection at its front, absorbs 51.6 by direct transitions. With only the radiative loss of a perfect absorber with that gap, the film's efficiency would be 13.6%.", "Without the coupling, by the same functional and shift, absorption would reach 1 per μm at 1.08 eV, which is 0.42 eV above its band gap of 0.66 eV; the spread between polarisations would be 0.12 eV; at 589 nm the absorption would be 7.9 per μm and the index 3.41; the film's efficiency would be 16.0%.", "The shift exceeds the unshifted direct gap with the coupling, so the strength of the absorption near the edge is uncertain. With the coupling the unshifted direct gap is under 0.15 eV. In this sum one k-point at so narrow a gap stands for its whole cell of the mesh, or is missed, so the absorption near the edge and the permittivity can be out several times over. r²SCAN misplaces the f levels of Ce, so the transitions from or to them are unreliable.", "The remaining notes are on the crystal's structure and ground state.", "Its Ce comes out tetravalent, with no moment, which is doubtful in a compound without N, O, F or Cl: in our tests Ce was trivalent in all 30 such compounds that had a gap and a measured structure, though most of their formulas ask for that. So the real crystal, if it exists, may have moments on Ce, and then a narrower gap or none, whatever the method's usual error."], "on_the_method": {"known_error": "Our tests don't cover a spectrum that fails its checks."}}, "run_times": {"this_property": ["r²SCAN single point, 2 runs (8 atoms): 8 s (36 k-points) and 20 s (168 k-points) on 4 vCPUs (Intel Xeon).", "r²SCAN single point with band energies (8 atoms, 100 k-points, bands at 145 k-points): 15 s on 16 vCPUs (Intel Xeon).", "r²SCAN single point with band energies (8 atoms, 100 k-points, bands at 43 k-points): 23 s on 4 vCPUs (Intel Xeon).", "HSE06 single point with band energies, 2 runs (8 atoms, 72 k-points): 2.7 min (bands at 5 k-points) and 5.0 min (bands at 7 k-points) on 16 vCPUs (Intel Xeon).", "HSE06 single point (8 atoms, 72 k-points): 97 s on 16 vCPUs (Intel Xeon).", "r²SCAN+SOC single point with band energies (8 atoms, 60 k-points, with a search for the band edges over many further k-points): 10 s on 16 vCPUs (Intel Xeon).", "r²SCAN+SOC ground state and band symmetries (8 atoms, 96 k-points): 1.8 min on 16 vCPUs (Intel Xeon).", "r²SCAN+SOC single point with independent-particle optics (8 atoms, 180 k-points, 1,440-point k-mesh for the optics, 110 empty bands): 55 min on 16 vCPUs (Intel Xeon).", "r²SCAN single point with independent-particle optics (8 atoms, 180 k-points, 1,440-point k-mesh for the optics, 113 bands): 56 s on 16 vCPUs (Intel Xeon).", "r²SCAN single point with independent-particle optics (8 atoms, 140 k-points, 70-point k-mesh for the optics, 113 bands, k·p interpolation between the k-points): 88 s on 4 vCPUs (Intel Xeon).", "Together these used 18 vCPU-hours."]}}